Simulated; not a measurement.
{"series": "the W 4f line of W that is bonded to nine W and two O at an interface, from that of the W electrode there, by the stack", "what_changes": "the stack, and the atom's own place and strain", "about": "These values are gathered from the members' own records, and the series may have further members that aren't given here. A pair of members is compared in the methods that have both. The methods disagree on it if two put it in opposite orders, each by more than any stated margin, and it's otherwise too close to tell if one is within that margin. Signs are counted likewise. A percentage is null where the mean size is within the margin. Agreement between methods doesn't show that they're right.", "quantities": [{"quantity": "its shift, in eV", "methods_and_checks": ["XPS binding energies by ΔSCF in VASP 6.6.1, with plane waves to 420 eV and PAW potentials, in the meta-GGA r²SCAN, the meta-GGA LAK and the GGA PBEsol, each self-consistent. A binding energy is the total energy with one core electron taken from one atom, less the ground state's, with the atoms held. The valence electrons relax about the hole. The hole is spherical and has no spin, and the other core electrons are frozen, so there are no multiplets, spin–orbit splittings, satellites or widths. The structures were relaxed beforehand in our DFT code's r²SCAN. The runs have the one k-point (¼, ¼, 0), 0.2 eV of Gaussian smearing and no spin. The electron goes to the Fermi level, so the cell stays neutral. The hole's periodic images are removed by this study's own model of a Gaussian charge between grounded plates, with the oxide's calculated optical permittivity. The metal's electrons screen the hole, partly on its own atom, whose gain is counted in the bands within about 1 eV of the Fermi level. Holes are made only in the metal and within about 5.5 Å of it, since in so small a cell a further one and its images can pull the oxide's conduction band down to the Fermi level. Each binding energy is calculated as a difference from the same line in a gas, and put on an absolute scale by the measured W 4f₇/₂ at 37.92 eV in W(CO)₆ (as given in Chen, Lawrence Berkeley Laboratory preprint LBL-11443, 1980). A shift uses no measured value. Against measurements, this study's HSE06 values (r²SCAN's at metals) were off on average by 0.32 eV (28.4%) in 55 shifts of atoms at interfaces or defects (with the right sign in 50 of the 51 of 0.3 eV or more), 0.33 eV (12.1%) in 16 shifts between layers (with the right sign in 16 of the 16 of 0.3 eV or more) and 0.42 eV (42% of a typical shift of 1 eV) in 38 lines counted from another element's or from a metal's Fermi level. Our marks are 25% with nine right signs in ten for each of the first two groups, and 0.5 eV for the third. By those, the first misses. Without GeO₂'s values, whose miss led us to change Ge's PAW file, the first group was 0.29 eV (26.6%) off, and the first misses. 49 more measured values have no calculated one. A measured peak's assignment to a bonding is itself often inferred, and some were measured on another shell, as Ga's and Ge's 3d. Of the shifts in the first two groups, W's 3 were 0.08 eV (22%) off, too small. As a test of the frozen core, HSE06's shifts between gas molecules were set against all-electron ΔSCF in PySCF: W 4f was, in one shift, 0.20 eV (5%) too large. Each value is one atom's, in one small model, and atoms of one bonding differ by a few tenths of an eV in a glass. The core is frozen but for the hole."], "members": [{"member": "W69 in a stack of amorphous HfO₂ between W(110) electrodes with 6.2 more O per nm², in the electrode's outer plane at interface 1", "r²SCAN": 0.16, "LAK": 0.16, "PBEsol": 0.18}, {"member": "W70 in a stack of amorphous Al₂O₃ between W(110) electrodes with 6.2 more O per nm², in the electrode's outer plane at interface 1", "r²SCAN": 0.11, "LAK": 0.1, "PBEsol": 0.13}, {"member": "W72 in a stack of amorphous SiO₂ between W(110) electrodes with 1.8 more O per nm², in the electrode's outer plane at interface 1", "r²SCAN": 0.09, "LAK": 0.07, "PBEsol": 0.11}], "agreement": {"margin": 0.1, "all methods": {"on_each_member's_sign": {"agree": 1, "disagree": 0, "too_close_to_tell": 2}, "on_each_pair's_order": {"agree": 0, "disagree": 0, "too_close_to_tell": 3}}, "LAK against r²SCAN": {"on_each_member's_sign": {"agree": 1, "disagree": 0, "too_close_to_tell": 2}, "on_each_pair's_order": {"agree": 0, "disagree": 0, "too_close_to_tell": 3}, "mean_difference": -0.01, "mean_absolute_difference_as_percent_of_the_mean_size": 8.3, "mean_absolute_difference_in_changes_between_members_as_percent_of_their_mean_size": null}, "PBEsol against r²SCAN": {"on_each_member's_sign": {"agree": 2, "disagree": 0, "too_close_to_tell": 1}, "on_each_pair's_order": {"agree": 0, "disagree": 0, "too_close_to_tell": 3}, "mean_difference": 0.02, "mean_absolute_difference_as_percent_of_the_mean_size": 16.7, "mean_absolute_difference_in_changes_between_members_as_percent_of_their_mean_size": null}}}]}